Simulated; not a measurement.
{"series": "Ions by the loss of X from HfBr3X, in the gas", "what_changes": "the ligand X", "about": "These values are gathered from the members' own records, and the series may have further members that aren't given here. A pair of members is compared in the methods that have both. The methods disagree on it if two put it in opposite orders, each by more than any stated margin, and it's otherwise too close to tell if one is within that margin. Signs are counted likewise. A percentage is null where the mean size is within the margin. Agreement between methods doesn't show that they're right.", "quantities": [{"quantity": "the threshold at 0 K of dissociative attachment, with the electron on what is lost, in eV", "methods_and_checks": ["A threshold is the least energy that an electron has to bring for the parts at rest, with no barrier or resonance calculated, and a negative one means that the step gives out energy. Single points in PySCF, in a triple-zeta basis with diffuse functions (quadruple zeta for CCSD(T)), on ωB97X-D3(BJ) structures, with a shared spin–orbit shift and, unless the value is vertical, zero-point energy. A member may never have been made. Each ion has the lowest form that any start reached. Other isomers weren't searched for, and may lie lower. Thresholds of attachment aren't checked against measurements."], "members": [{"member": "e⁻ + HfCpBr3 → HfBr3 + Cp⁻ (X = Cp)", "ωB97M-V": 2.8, "PBE0-D3(BJ)": 2.76, "r²SCAN-D4": 2.64, "B2GP-PLYP-D3(BJ)": 2.91}, {"member": "e⁻ + HfClBr3 → HfBr3 + Cl⁻ (X = Cl)", "ωB97M-V": 1.62, "PBE0-D3(BJ)": 1.66, "r²SCAN-D4": 1.66, "B2GP-PLYP-D3(BJ)": 1.75, "CCSD(T)": 1.67}, {"member": "e⁻ + HfBr4 → HfBr3 + Br⁻ (X = Br)", "ωB97M-V": 1.2, "PBE0-D3(BJ)": 1.25, "r²SCAN-D4": 1.24, "B2GP-PLYP-D3(BJ)": 1.39, "CCSD(T)": 1.24}], "agreement": {"margin": 0.05, "all methods": {"on_each_member's_sign": {"agree": 3, "disagree": 0}, "on_each_pair's_order": {"agree": 3, "disagree": 0}}, "PBE0-D3(BJ) against ωB97M-V": {"on_each_member's_sign": {"agree": 3, "disagree": 0}, "on_each_pair's_order": {"agree": 3, "disagree": 0}, "mean_difference": 0.0167, "mean_absolute_difference_as_percent_of_the_mean_size": 2.3, "mean_absolute_difference_in_changes_between_members_as_percent_of_their_mean_size": 5.6}, "r²SCAN-D4 against ωB97M-V": {"on_each_member's_sign": {"agree": 3, "disagree": 0}, "on_each_pair's_order": {"agree": 3, "disagree": 0}, "mean_difference": -0.0267, "mean_absolute_difference_as_percent_of_the_mean_size": 4.3, "mean_absolute_difference_in_changes_between_members_as_percent_of_their_mean_size": 12.5}, "B2GP-PLYP-D3(BJ) against ωB97M-V": {"on_each_member's_sign": {"agree": 3, "disagree": 0}, "on_each_pair's_order": {"agree": 3, "disagree": 0}, "mean_difference": 0.143, "mean_absolute_difference_as_percent_of_the_mean_size": 7.7, "mean_absolute_difference_in_changes_between_members_as_percent_of_their_mean_size": 5.0}, "CCSD(T) against ωB97M-V": {"on_each_member's_sign": {"agree": 2, "disagree": 0}, "on_each_pair's_order": {"agree": 1, "disagree": 0}, "mean_difference": 0.045, "mean_absolute_difference_as_percent_of_the_mean_size": 3.2, "mean_absolute_difference_in_changes_between_members_as_percent_of_their_mean_size": 2.4}}}, {"quantity": "the threshold at 0 K of dissociative ionisation, in eV", "methods_and_checks": ["A threshold is the least energy that an electron has to bring for the parts at rest, with no barrier or resonance calculated, and a negative one means that the step gives out energy. Single points in PySCF, in a triple-zeta basis with diffuse functions (quadruple zeta for CCSD(T)), on ωB97X-D3(BJ) structures, with a shared spin–orbit shift and, unless the value is vertical, zero-point energy. A member may never have been made. Each ion has the lowest form that any start reached. Other isomers weren't searched for, and may lie lower. The check that follows covers only the members that are marked as within it. On 16 measured thresholds of dissociative ionisation (of halomethanes, three hydrides and three carbonyls), ωB97M-V is off by a mean of 0.25 eV (2.1%), which passes the limit of 3% that was set beforehand, as do its trends."], "members": [{"member": "e⁻ + HfCpBr3 → HfBr3⁺ + Cp + 2 e⁻ (X = Cp)", "ωB97M-V": 12.2, "PBE0-D3(BJ)": 12.03, "r²SCAN-D4": 11.9, "B2GP-PLYP-D3(BJ)": 12.26}, {"member": "e⁻ + HfClBr3 → HfBr3⁺ + Cl + 2 e⁻ (X = Cl)", "ωB97M-V": 12.82, "PBE0-D3(BJ)": 12.72, "r²SCAN-D4": 12.81, "B2GP-PLYP-D3(BJ)": 12.77, "CCSD(T)": 12.79}, {"member": "e⁻ + HfBr4 → HfBr3⁺ + Br + 2 e⁻ (X = Br)", "ωB97M-V": 12.05, "PBE0-D3(BJ)": 12.05, "r²SCAN-D4": 12.14, "B2GP-PLYP-D3(BJ)": 12.13, "CCSD(T)": 12.1}], "agreement": {"margin": 0.05, "all methods": {"on_each_member's_sign": {"agree": 3, "disagree": 0}, "on_each_pair's_order": {"agree": 2, "disagree": 1}}, "PBE0-D3(BJ) against ωB97M-V": {"on_each_member's_sign": {"agree": 3, "disagree": 0}, "on_each_pair's_order": {"agree": 2, "disagree": 0, "too_close_to_tell": 1}, "mean_difference": -0.09, "mean_absolute_difference_as_percent_of_the_mean_size": 0.7, "mean_absolute_difference_in_changes_between_members_as_percent_of_their_mean_size": 22.1}, "r²SCAN-D4 against ωB97M-V": {"on_each_member's_sign": {"agree": 3, "disagree": 0}, "on_each_pair's_order": {"agree": 2, "disagree": 1}, "mean_difference": -0.0733, "mean_absolute_difference_as_percent_of_the_mean_size": 1.1, "mean_absolute_difference_in_changes_between_members_as_percent_of_their_mean_size": 50.6}, "B2GP-PLYP-D3(BJ) against ωB97M-V": {"on_each_member's_sign": {"agree": 3, "disagree": 0}, "on_each_pair's_order": {"agree": 3, "disagree": 0}, "mean_difference": 0.03, "mean_absolute_difference_as_percent_of_the_mean_size": 0.5, "mean_absolute_difference_in_changes_between_members_as_percent_of_their_mean_size": 16.9}, "CCSD(T) against ωB97M-V": {"on_each_member's_sign": {"agree": 2, "disagree": 0}, "on_each_pair's_order": {"agree": 1, "disagree": 0}, "mean_difference": 0.01, "mean_absolute_difference_as_percent_of_the_mean_size": 0.3, "mean_absolute_difference_in_changes_between_members_as_percent_of_their_mean_size": 10.4}}}, {"quantity": "the threshold at 0 K of dissociative attachment, with the electron on what remains, in eV", "methods_and_checks": ["A threshold is the least energy that an electron has to bring for the parts at rest, with no barrier or resonance calculated, and a negative one means that the step gives out energy. Single points in PySCF, in a triple-zeta basis with diffuse functions (quadruple zeta for CCSD(T)), on ωB97X-D3(BJ) structures, with a shared spin–orbit shift and, unless the value is vertical, zero-point energy. A member may never have been made. Each ion has the lowest form that any start reached. Other isomers weren't searched for, and may lie lower. Thresholds of attachment aren't checked against measurements."], "members": [{"member": "e⁻ + HfCpBr3 → HfBr3⁻ + Cp (X = Cp)", "ωB97M-V": 3.2, "PBE0-D3(BJ)": 3.26, "r²SCAN-D4": 3.12, "B2GP-PLYP-D3(BJ)": 3.39}, {"member": "e⁻ + HfClBr3 → HfBr3⁻ + Cl (X = Cl)", "ωB97M-V": 3.82, "PBE0-D3(BJ)": 3.94, "r²SCAN-D4": 4.03, "B2GP-PLYP-D3(BJ)": 3.9, "CCSD(T)": 3.69}, {"member": "e⁻ + HfBr4 → HfBr3⁻ + Br (X = Br)", "ωB97M-V": 3.05, "PBE0-D3(BJ)": 3.28, "r²SCAN-D4": 3.36, "B2GP-PLYP-D3(BJ)": 3.27, "CCSD(T)": 3.0}], "agreement": {"margin": 0.05, "all methods": {"on_each_member's_sign": {"agree": 3, "disagree": 0}, "on_each_pair's_order": {"agree": 2, "disagree": 1}}, "PBE0-D3(BJ) against ωB97M-V": {"on_each_member's_sign": {"agree": 3, "disagree": 0}, "on_each_pair's_order": {"agree": 2, "disagree": 0, "too_close_to_tell": 1}, "mean_difference": 0.137, "mean_absolute_difference_as_percent_of_the_mean_size": 4.1, "mean_absolute_difference_in_changes_between_members_as_percent_of_their_mean_size": 22.1}, "r²SCAN-D4 against ωB97M-V": {"on_each_member's_sign": {"agree": 3, "disagree": 0}, "on_each_pair's_order": {"agree": 2, "disagree": 1}, "mean_difference": 0.147, "mean_absolute_difference_as_percent_of_the_mean_size": 6.0, "mean_absolute_difference_in_changes_between_members_as_percent_of_their_mean_size": 50.6}, "B2GP-PLYP-D3(BJ) against ωB97M-V": {"on_each_member's_sign": {"agree": 3, "disagree": 0}, "on_each_pair's_order": {"agree": 3, "disagree": 0}, "mean_difference": 0.163, "mean_absolute_difference_as_percent_of_the_mean_size": 4.9, "mean_absolute_difference_in_changes_between_members_as_percent_of_their_mean_size": 18.2}, "CCSD(T) against ωB97M-V": {"on_each_member's_sign": {"agree": 2, "disagree": 0}, "on_each_pair's_order": {"agree": 1, "disagree": 0}, "mean_difference": -0.09, "mean_absolute_difference_as_percent_of_the_mean_size": 2.6, "mean_absolute_difference_in_changes_between_members_as_percent_of_their_mean_size": 10.4}}}]}